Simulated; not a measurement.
{"formula": "Sr3Ga2O6", "space_group": "I4/mmm", "property": "doping limits", "method": {"name": "r²SCAN supercells of the charged native defects, at one k-point, corrected for their size, and set against HSE06's band edges", "program": "VASP 6.6.1, with our DFT code for the band edges and the permittivity, and pydefect 0.10.1 for the correction", "known_error": "Where two crystals' limits differed by 0.75 eV or more, the one with the lower value had reached the higher measured carrier density in 26 of 26 p-type pairs, mostly against three oxides, and 36 of 47 n-type ones, and in wide gaps the limits can be too hopeful by 0.7 eV or more."}, "notes": ["The limits are from vacancies of Sr, Ga and O; interstitial Sr, Ga and O; the antisites O on Sr, O on Ga, Sr on O, Ga on O, Ga on Sr and Sr on Ga. Net charges are in brackets, with any spin. With its electrons paired, each is taken at its usual charges, or, if it has none, at growing charges of both signs, up to one that is too great for it, and beyond 4 only as far as its ions' full charges lead. Unpaired electrons are tried where one of those states has a level for them. A listed state needn't be the defect's stable one anywhere in the gap, and at a high charge may include carriers that the host traps beside it. The supercell has 99 atoms, and its images lie 11.6 Å apart. There, at one mean-value k-point, away from Γ, VASP relaxed 81 defect structures with PBEsol, and then, with r²SCAN, each defect's best at each charge that it held. A relaxation stops, often at its first step in the second functional, once it is predicted to gain under 4 meV more in the first or 8 meV in the second, and that gain is counted. One that runs out of steps may have up to 50 meV left. The size correction (after Kumagai and Oba) uses a static permittivity of 11.2 to 17.3 by axis.", "A limit is the Fermi level at which the first of these native defects costs nothing, and says nothing of whether a dopant dissolves or is shallow.", "The remaining notes are on the crystal's structure and ground state.", "The gap in r²SCAN is typically 20 to 30% too narrow, by our tests."], "caution": "Some of these results are doubtful; see the notes after them.", "structure": {"cell": {"a": 3.851, "c": 20.169}, "sites": [["Sr", "2a", 0, 0, 0], ["Sr", "4e", 0, 0, 0.1816], ["Ga", "4e", 0, 0, 0.3962], ["O", "4e", 0, 0, 0.3037], ["O", "8g", 0, 0.5, 0.0845]], "relaxed_in": "r²SCAN", "starting_structure": "a calculated one from the Open Quantum Materials Database"}, "values": {"host_band_gap_eV": 2.85, "p_type_limit_above_valence_band_eV": 0.74, "n_type_limit_below_conduction_band_eV": -0.09, "growth_for_these_limits": "the best for each doping"}, "ground_state": {"method": "r²SCAN", "program": "our DFT code", "energy_above_hull_meV_per_atom": 16, "magnetic_order": "none"}, "notes_on_the_results": {"notes": ["Aligned by the mean electrostatic potential, HSE06's valence-band top lies 0.83 eV below r²SCAN's, and its conduction-band bottom 0.26 eV above r²SCAN's, whose gap is 1.75 eV with the supercell's settings. The chemical potentials are bounded by the crystal's competing phases, calculated in our DFT code with r²SCAN at 0 K, and by O₂ at 1000 K and 1 bar, with free energies from CODATA and the NIST-JANAF tables. Any lower form of its own formula is ignored. These energies put the crystal 16 meV per atom above its competing phases of other formulas, which is within the functional's error, so it is taken as level with them, which narrows the chemical potentials' range or fixes them.", "p-type limit: 0.74 eV, counted from the valence-band top into the gap. With the Fermi level there, the O vacancy (2+) costs nothing. This is with chemical potentials, counted from the elements at 0 K, of −4.85 eV for Sr, −4.08 eV for Ga and −1.10 eV for O, in equilibrium with O₂ gas at 1000 K and 1 bar, solid Sr₄Ga₂O₇ (structure by analogy) and solid Sr₂Ga₂O₅ from the Materials Project.", "In that growth, with the Fermi level at the valence-band top, the formation energies, in the order in which the donors would pin it, are −1.48 eV for the O vacancy (2+), 1.36 eV for Ga on O (5+), 0.92 eV for interstitial Ga (3+), 2.20 eV for Sr on O (4+), 3.21 eV for Ga on O (4+, spin 1/2), 0.93 eV for Ga on Sr (+), 2.64 eV for interstitial Sr (2+), 4.17 eV for Ga on O (3+), 5.41 eV for Sr on O (3+, spin 1/2), 4.74 eV for interstitial Ga (2+, spin 1/2), 6.76 eV for Ga on O (2+, spin 1/2), 6.90 eV for Sr on O (2+), 5.98 eV for interstitial Ga (+) and 8.61 eV for Ga on O (+). For a lower form of Ga on O (5+) there is only a rough estimate from PBEsol, by which it would pin the Fermi level later. Around the O vacancy (2+), its 2 nearest Ga (at first 1.96 Å away) move about 0.25 Å outwards.", "n-type limit: −0.09 eV, counted from the conduction-band bottom into the gap, and so inside the band. Only with the Fermi level there would interstitial O (2−) cost nothing. In a gap this wide, the error in that edge leaves it open whether n-type doping is hindered. This is with chemical potentials, counted from the elements at 0 K, of −2.17 eV for Sr, −0.06 eV for Ga and −3.78 eV for O, in equilibrium with solid Sr₄Ga₂O₇ (structure by analogy), solid Sr₂Ga₂O₅ from the Materials Project and solid SrGa₄ from the Materials Project. The limit depends on how stable solid Sr₄Ga₂O₇ really is, for which only a predicted structure was used.", "In that growth, with the Fermi level at the conduction-band bottom, the formation energies, in the order in which the acceptors would pin it, are 0.18 eV for interstitial O (2−), 2.50 eV for the Ga vacancy (3−), 4.12 eV for O on Sr (4−), 2.24 eV for the Sr vacancy (2−), 2.09 eV for Sr on Ga (−), 6.45 eV for O on Ga (3−), 2.64 eV for Ga on Sr (−), 6.99 eV for O on Sr (2−), 8.75 eV for O on Ga (2−, spin 1/2), 5.43 eV for Ga on O (−) and 9.87 eV for O on Ga (−). For O on Sr (−) there is only a rough estimate from PBEsol, by which it would pin the Fermi level later. Interstitial O (2−) has 2 Ga at 1.91 Å and 4 Sr at 2.61 Å.", "HSE06 often falls short in a gap this wide. DD-RSH-CAM, a hybrid whose exact exchange follows the crystal's screening in r²SCAN, puts the band edges 4.3 eV apart, by our DFT code and without spin–orbit coupling. In oxides that is often 0.5 eV or more too wide. With its edges in place of HSE06's, the same defects would give a p-type limit of 1.85 eV and an n-type limit of 0.28 eV. In our tests on four oxides and nitrides, published n-type limits lay within about 0.2 eV of DD-RSH-CAM's, and three p-type ones between the two hybrids'.", "O on Sr (2+), O on Sr (+) and O on Ga (+) are left out, since each doesn't hold that charge here, and takes electrons from the valence band or from distant atoms. O on Ga (5−), O on Ga (4−), Sr on O (2−), Sr on O (−), Ga on O (3−) and Ga on O (2−) are left out, since each doesn't hold that charge here, and gives electrons to the conduction band or to distant atoms. Whether a defect holds a charge was tested only in PBEsol or r²SCAN, so a state that is left out might be held with the Fermi level between r²SCAN's band edge and HSE06's. Both limits lie beyond r²SCAN's own band edges, so such a state could pin the Fermi level sooner. A hole or an electron in a wide orbital that is made of a band's own states is taken to move with that band's edge from r²SCAN to HSE06. The formation energies above include that change, which is 0.83 eV for O on Ga (2−, spin 1/2)."]}, "run_times": {"this_property": ["Our DFT code, r²SCAN single point (11 atoms, 72 k-points): 7 s on 4 vCPUs (AMD EPYC).", "Our DFT code, HSE06 single point with band energies (11 atoms, 72 k-points, bands at 1 k-point): 27 s on 16 vCPUs (AMD EPYC).", "Our DFT code, r²SCAN single point with band energies (11 atoms, 144 k-points, bands at 4 k-points): 6 s on 4 vCPUs (AMD EPYC).", "Our DFT code, r²SCAN DFPT Γ-point phonons, permittivity and Born charges with their ground state (11 atoms, 100 k-points, further k-points of its own for the field's response): 22 s on 16 vCPUs (AMD EPYC).", "pydefect, finite-size charge corrections, 106 runs: 2 to 3 s each on 4 vCPUs, summing to 3.6 min.", "Our DFT code, r²SCAN DFPT permittivity and Born charges with their ground state (11 atoms, 100 k-points, further k-points of its own for the field's response): 11 s on 16 vCPUs (AMD EPYC).", "Our DFT code, RPA@r²SCAN dielectric matrix at one q-point with its ground state (11 atoms, 9 k-points, 1,342 empty bands, 150 eV screening cutoff): 22 s on 16 vCPUs (AMD EPYC).", "Our DFT code, DD-RSH-CAM single point (11 atoms, 72 k-points): 24 s on 16 vCPUs (AMD EPYC).", "Our DFT code, DD-RSH-CAM's screened stand-in single point with band energies (11 atoms, 72 k-points, bands at 1 k-point): 26 s on 16 vCPUs (AMD EPYC).", "Its runs, timed or not, include those on the perfect crystal, and any on an element, but not those behind its hull of competing phases."]}}